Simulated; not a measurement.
{"formula": "C10H9Cl2NO3", "space_group": "P-1", "property": "relaxed structure and formation energy", "method": {"name": "r²SCAN+rVV10", "program": "dft", "known_error": "On molecular and organic crystals with hydrogen in our tests, none with a Hubbard U, it put 14 formation energies 0.1 eV per atom below their measured enthalpies, and made volumes 5% too small, on average. Its competing phases and elements may have used any of our builds. Put on one zero, their energies agreed within 0.13 meV per atom in nine of ten, but about one magnetic run in fifty ended in another state."}, "notes": ["The hull is built from a list of measured and predicted phases of these elements, in the same method. Most of those were relaxed by a learned potential and then loosely by DFT, which in a few left the potential's cell as it was.", "The formation energy leaves out zero-point energy, which matters with so much hydrogen, and in our tests those of compounds rich in N–H bonds lay 0.06 to 0.19 eV per atom below their measured enthalpies.", "The cohesive energy is relative to free atoms, and not to free molecules.", "An organic compound can lie far above the hull and still keep, since its bonds change only over high barriers.", "The groups are judged by their atoms' distances, and leave out bonds to metals.", "A label such as C1 counts that element's sites, in the structure's order.", "The formation energy is relative to graphite, H₂ molecules, O₂ molecules, N₂ molecules and Cl₂ molecules.", "Our list of phases has no other structure of this formula, so none was compared.", "In a crystal of molecules, the gap in r²SCAN+rVV10 was typically 35 to 45% narrower than by G₀W₀ in our tests."], "structure": {"cell": {"a": 4.811, "b": 8.6, "c": 13.258, "alpha": 72.91, "beta": 81.43, "gamma": 83.78}, "sites": [["C", "2i", 0.0528, 0.0177, 0.1727], ["C", "2i", 0.063, 0.2389, 0.4626], ["C", "2i", 0.0706, 0.176, 0.2979], ["C", "2i", 0.0948, 0.7617, 0.1169], ["C", "2i", 0.151, 0.7071, 0.7287], ["C", "2i", 0.1567, 0.6431, 0.5612], ["C", "2i", 0.1798, 0.1484, 0.3939], ["C", "2i", 0.2344, 0.915, 0.1103], ["C", "2i", 0.2568, 0.6181, 0.658], ["C", "2i", 0.282, 0.6495, 0.0646], ["H", "2i", 0.0302, 0.6926, 0.1991], ["H", "2i", 0.0997, 0.2112, 0.9204], ["H", "2i", 0.2322, 0.6829, 0.8038], ["H", "2i", 0.2436, 0.5729, 0.507], ["H", "2i", 0.2681, 0.9882, 0.0273], ["H", "2i", 0.2992, 0.4391, 0.039], ["H", "2i", 0.3509, 0.0568, 0.4143], ["H", "2i", 0.4078, 0.0602, 0.2242], ["H", "2i", 0.4418, 0.8853, 0.1374], ["O", "2i", 0.1713, 0.5117, 0.0769], ["O", "2i", 0.2048, 0.9641, 0.8274], ["O", "2i", 0.4848, 0.3158, 0.9851], ["N", "2i", 0.1948, 0.0848, 0.2286], ["Cl", "2i", 0.197, 0.2058, 0.5823], ["Cl", "2i", 0.479, 0.5348, 0.3065]], "relaxed_in": "r²SCAN+rVV10", "before_relaxation": {"source": "a measured one from the Crystallography Open Database", "space_group": "P-1", "cell": {"a": 4.857, "b": 8.668, "c": 13.904, "alpha": 74.47, "beta": 80.5, "gamma": 82.71}, "sites": [["C", "2i", 0.0626, 0.0118, 0.1818], ["C", "2i", 0.0627, 0.239, 0.4567], ["C", "2i", 0.0789, 0.1763, 0.2992], ["C", "2i", 0.1014, 0.7656, 0.1188], ["C", "2i", 0.1369, 0.7041, 0.7256], ["C", "2i", 0.1529, 0.6418, 0.5652], ["C", "2i", 0.1799, 0.1482, 0.39], ["C", "2i", 0.2413, 0.9095, 0.1194], ["C", "2i", 0.2454, 0.6162, 0.6567], ["C", "2i", 0.2819, 0.6536, 0.0654], ["H", "2i", 0.031, 0.702, 0.186], ["H", "2i", 0.054, 0.205, 0.911], ["H", "2i", 0.196, 0.687, 0.792], ["H", "2i", 0.234, 0.582, 0.5195], ["H", "2i", 0.275, 0.98, 0.051], ["H", "2i", 0.281, 0.454, 0.039], ["H", "2i", 0.323, 0.069, 0.4041], ["H", "2i", 0.377, 0.063, 0.222], ["H", "2i", 0.413, 0.881, 0.139], ["O", "2i", 0.1715, 0.5213, 0.0744], ["O", "2i", 0.1931, 0.9715, 0.8135], ["O", "2i", 0.4886, 0.316, 0.982], ["N", "2i", 0.2023, 0.0827, 0.2315], ["Cl", "2i", 0.1878, 0.2043, 0.5711], ["Cl", "2i", 0.4918, 0.5366, 0.3119]]}}, "values": {"formation_energy_eV_per_atom": -0.351, "energy_above_hull_meV_per_atom": 227, "cohesive_energy_eV_per_atom": 4.91, "band_gap_eV": 4.02, "gap_is_direct": false, "least_direct_gap_eV": 4.05, "density_g_per_cm3": 1.68, "volume_Å3_per_atom": 10.35, "magnetic_order": "none", "covalent_groups_of_non_metals_per_formula_unit": {"C10H9Cl2NO3": 1}, "dimensions_of_bonding": 0, "is_polar": false, "nearest_neighbours_Å": {"H–O": 1.01, "H–N": 1.02, "C–H": 1.08, "C–O": 1.23, "C–C": 1.38, "C–Cl": 1.74}, "neighbours": {"C1": "1 O at 1.23 Å, 1 N at 1.36 Å and 1 C at 1.51 Å", "C2 and C9": "2 C at 1.38 to 1.39 Å (122 to 123° apart) and 1 Cl at 1.74 Å", "C3": "2 C at 1.39 and 1.40 Å and 1 N at 1.40 Å", "C4 and C8": "2 H at 1.09 Å (105 to 106° apart) and 2 C at 1.50 to 1.52 Å (C–C–C 111 to 113°)", "C5, C6 and C7": "1 H at 1.08 Å and 2 C at 1.38 to 1.40 Å (C–C–C 117 to 119°)", "C10": "2 O at 1.23 and 1.31 Å (124° apart) and 1 C at 1.50 Å", "H1, H2, H3, H4, H5, H7 and H9": "1 C at 1.08 to 1.09 Å", "H6": "1 O at 1.01 Å, facing 1 O at 1.58 Å (O–H···O 176°)", "H8": "1 N at 1.02 Å, facing 1 O at 1.90 Å (N–H···O 163°)", "O1": "1 H at 1.01 Å and 1 C at 1.31 Å", "O2 and O3": "1 C at 1.23 Å", "N": "1 H at 1.02 Å and 2 C at 1.36 and 1.40 Å (C–N–C 125°)", "Cl1 and Cl2": "1 C at 1.74 Å"}, "lowest_mixture_of_other_formulas": [{"formula": "C", "share_of_atoms": 0.38}, {"formula": "NH4Cl", "space_group": "P-43m", "share_of_atoms": 0.24, "formation_energy_eV_per_atom": -0.706, "structure_is_from": "the Materials Project"}, {"formula": "(H3O)Cl·2H2O", "space_group": "Cc", "share_of_atoms": 0.22, "formation_energy_eV_per_atom": -1.036, "structure_is_from": "the Materials Project"}, {"formula": "(H3O)Cl", "space_group": "R3m", "share_of_atoms": 0.1, "formation_energy_eV_per_atom": -0.969, "structure_is_from": "the Materials Project"}, {"formula": "CO2", "space_group": "Pa-3", "share_of_atoms": 0.06, "formation_energy_eV_per_atom": -1.384, "structure_is_from": "the Materials Project"}], "energy_above_that_mixture_meV_per_atom": 227}, "measured": ["Measured at an unlisted temperature: a = 4.857 Å, b = 8.668 Å, c = 13.904 Å, α = 74.47°, β = 80.50° and γ = 82.71° (Shah et al., Acta Crystallographica E, 2008; COD 2218108). The relaxed volume is 6.7% smaller. In the measured cell, the relaxed fractional coordinates put every atom but H within 0.21 Å of its measured place, and every H within 0.33 Å. A measured place of H is often rough, above all where it was found with X-rays, which hardly see H and put it too near the atom that it is bonded to."], "notes_on_the_results": {"notes": ["DFT reaches this structure both by itself and after a learned potential has taken the relaxation's first steps. No distortion of lower symmetry was looked for, except any that an order of spins or orbitals brings, so the crystal may be unstable against one.", "Its volume ends 7% smaller than in the measured structure from which it began. The calculation leaves out thermal and zero-point expansion.", "The strongest bonds, judged by their lengths, form separate C₁₀H₉O₃NCl₂ groups, and the shortest contact between those is H–O at 1.58 Å. Between atoms other than H it is O–O at 2.59 Å.", "No moments survive from a start with parallel spins.", "The band gap is indirect, from a point near k = (0.33, 0.17, −0.01) to the zone-boundary point k = (0.5, 0, 0). At their nearest, the two edges' k-points lie 0.26 Å⁻¹ apart. The least direct gap lies at a point near k = (0.45, −0.06, 0.06). Here k is in the reciprocal axes of the conventional cell."]}, "run_times": {"relaxation_and_ground_state": ["The learned potential PET-MAD, first guess at the structure, which DFT may not use (50 atoms): 36 s on 4 vCPUs (Intel Xeon).", "r²SCAN+rVV10 single point, 2 runs (50 atoms, 24 k-points, spin-polarised): 23 to 45 s each on 16 vCPUs (Intel Xeon).", "r²SCAN+rVV10 relaxation, 5 runs (50 atoms): from 7 s (16 k-points, 3 steps) to 97 s (24 k-points, 16 steps) on 16 vCPUs (Intel Xeon), summing to 3.9 min.", "r²SCAN+rVV10 single point with band energies, 2 runs (50 atoms, 24 k-points): 24 s (bands at 113 k-points) and 33 s (bands at 67 k-points) on 16 vCPUs (Intel Xeon).", "Together these used 98 vCPU-minutes."]}}